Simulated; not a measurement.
{"formula": "CsTl2SbCl6", "space_group": "R3", "property": "Bader charges", "method": {"name": "r²SCAN+rVV10, with Bader's analysis of the density", "program": "our DFT code", "known_error": "In our tests on over 100 crystals, our DFT code's and VASP's mean charges of an element differed by 0.01 e in the median, and by about 0.3 e at most, in perchlorates, where our DFT code's match a calculation with all the electrons."}, "notes": ["Sites are numbered by element in the order of the structure's list, and are given only where an element's atoms differ by 0.05 e or more.", "A Bader charge is not an oxidation state: in a salt it's usually smaller, and in an alloy it also counts how the atoms share the space.", "Our own script averages the atoms' charges, and gives any maximum of the density on a bond between two like atoms of a non-metal or metalloid to those atoms.", "The values leave out spin–orbit coupling.", "The remaining notes are on the crystal's structure and ground state.", "Without spin–orbit coupling, the gap in r²SCAN+rVV10 of a halide of Tl or Pb is typically about 10% too narrow.", "With spin–orbit coupling a gap in r²SCAN+rVV10 is usually too narrow, so it needn't be nearer the real one than the gap without."], "caution": "The crystal's structure or ground state is in some doubt; see the notes after the results.", "values": {"mean_charges_e": {"Cs": 0.87, "Tl": 0.76, "Sb": 1.71, "Cl": -0.68}, "charges_of_unlike_sites_e": {"Cl1": -0.71, "Cl2": -0.65}, "mean_basin_volumes_Å3": {"Cs": 38.0, "Tl": 34.4, "Sb": 20.1, "Cl": 34.4}}, "structure": {"cell": {"a": 8.157, "c": 17.595}, "sites": [["Cs", "3a", 0, 0, 0], ["Tl", "3a", 0, 0, 0.2373], ["Tl", "3a", 0, 0, 0.765], ["Sb", "3a", 0, 0, 0.5315], ["Cl", "9b", 0.0491, 0.3384, 0.1287], ["Cl", "9b", 0.0956, 0.6769, 0.2904]], "relaxed_in": "r²SCAN+rVV10", "starting_structure": "a calculated one from the Alexandria database"}, "ground_state": {"method": "r²SCAN+rVV10", "program": "our DFT code", "energy_above_hull_meV_per_atom": 81, "magnetic_order": "none"}, "notes_on_the_results": {"notes": ["The remaining notes are on the crystal's structure and ground state.", "The crystal's relaxation moved far from the starting structure."]}, "run_times": {"this_property": ["Our DFT code, r²SCAN+rVV10 single point with Bader charges (10 atoms, 5×5×5 k-mesh): 37 s on 4 vCPUs (Intel Xeon)."]}}